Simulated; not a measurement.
{"formula": "Y2FeSi4", "space_group": "Amm2", "property": "orbital make-up of the electronic states", "method": {"name": "r²SCAN, with Löwdin's projections of the states", "program": "our DFT code", "known_error": "In our tests on 61 crystals, our DFT code and VASP agreed within 0.05 eV on a centre and 1 point on a share nine times in ten, but another choice of orbitals often changes a share by 10 to 60% of itself, and typically moves a centre by 0.1 eV, or by 0.3 for an early metal's d and 0.7 for a metal's p."}, "notes": ["Our DFT code projects the states on free atoms' orbitals, made orthogonal by Löwdin's method, and our own script averages over energy, so counts and shares are approximate.", "A shell's centre is the mean energy of the middle 80% of its filled states, over all its element's atoms, and its marks are the means around their 10% and 90% points. Its count includes its share of the bonds, so a formally empty shell has one too.", "Energies are from the Fermi level, and states are counted down to −12 eV, or −17 for Y 4d and Si 3p. A shell may have gaps between its marks, so its centre is a mean and needn't be a level. Weight in a distant band can pull a mark far out, and the centre too.", "Densities of states are of both spins, and are converged to about 5%, except beside narrow peaks and in dips. Those at the Fermi level are averaged over about 0.1 eV, so beside a steep edge they take in its tail.", "The rest of the states lies in shells that aren't named, such as most elements' outer s, or in no orbital, as between the atoms. Most metals' empty p shells aren't projected on, so their neighbours' counts and shares take in part of that weight.", "The d shell of Y is wide enough to take in part of the neighbours' states, so its weight in the filled states and at the Fermi level can be too high.", "The remaining notes are on the crystal's structure and ground state.", "r²SCAN puts the magnetic metals Cr, Fe and Co too low in energy beside many of their compounds, so one that has been made can seem unstable, most of all where that element is among its competing phases.", "r²SCAN can give a metal moments that are too large, or that the real one lacks, and can choose the wrong order."], "structure": {"cell": {"a": 3.947, "b": 4.1, "c": 15.674}, "sites": [["Y", "2a", 0, 0, 0], ["Y", "2b", 0.5, 0, 0.2084], ["Fe", "2a", 0, 0, 0.7963], ["Si", "2a", 0, 0, 0.358], ["Si", "2a", 0, 0, 0.6502], ["Si", "2b", 0.5, 0, 0.5561], ["Si", "2b", 0.5, 0, 0.8613]], "relaxed_in": "r²SCAN", "starting_structure": "a calculated one from the Alexandria database"}, "values": {"filled_shells": {"Y 4d": {"electrons_per_atom": 2.3, "centre_eV": -2.66, "lower_mark_eV": -7.9, "upper_mark_eV": -0.4}, "Fe 3d": {"electrons_per_atom": 7.0, "centre_eV": -2.29, "lower_mark_eV": -4.3, "upper_mark_eV": -0.6}, "Si 3p": {"electrons_per_atom": 2.8, "centre_eV": -3.19, "lower_mark_eV": -7.1, "upper_mark_eV": -0.9}}, "states_at_the_fermi_level_per_eV_per_atom": 0.42, "mean_states_per_eV_per_atom_in_ranges_from_the_fermi_level": {"−1.5 to 0 eV": 0.61, "−0.3 to 0 eV": 0.55, "0 to 0.3 eV": 0.45, "0 to 1.5 eV": 0.39}, "shares_at_the_fermi_level_percent": {"Y 4d": 32, "Fe 3d": 31, "Si 3p": 29, "the rest": 8}, "states_at_the_fermi_level_per_eV_per_atom_of_its_element": {"Y 4d": 0.47, "Fe 3d": 0.91, "Si 3p": 0.21}}, "ground_state": {"method": "r²SCAN", "program": "our DFT code", "energy_above_hull_meV_per_atom": 71, "magnetic_order": "antiferromagnetic"}, "notes_on_the_results": {"notes": ["Within 1.5 eV of the Fermi level the density of states, per eV and atom and averaged over about 0.1 eV, is highest (0.78) at −0.85 eV. Within 1.5 eV of the Fermi level it is lowest (0.30) at +1.25 eV."]}, "run_times": {"this_property": ["Our DFT code, r²SCAN single point with density of states (14 atoms, 9×9×9 k-mesh, 17×17×17 k-mesh for the density of states, spin-polarised): 6.9 min on 16 vCPUs (AMD EPYC)."]}}